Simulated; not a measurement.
{"formula": "Cu4FeGe2S7", "space_group": "C2", "property": "core-level shift in X-ray photoemission", "of": {"line": "Ge 3d", "reference": "germanium, in space group 227"}, "method": {"name": "r²SCAN without spin–orbit coupling, with a core electron taken out of one atom in a supercell of 56 atoms, and the valence electrons relaxed (ΔSCF). Our own script subtracts the reference crystal's result", "program": "VASP 6.6.1, with our DFT code and pydefect 0.10.1 for a charged supercell's images", "known_error": "Our only tests on magnets were ten lines of Fe, Co, Ni, NiO, Co₃Sn₂S₂, CuBi₂O₄ and VN (to which r²SCAN gives moments), of which divalent Cu's lay 1.5 eV below the measured one, and the others from 0.7 below to 0.4 above, while in ionic oxides without moments most lines were about 1 eV too high."}, "notes": ["The hole leaves the supercell charged. The screening part includes a correction of +0.18 eV for its periodic images, with the electrons' permittivity of 11.0 to 12.1 that our DFT code gives in PBEsol+U.", "Counted from the valence band's top, as the known error's measurements of such crystals are too, a shift tells as much of that top as of the atom's charge. Counted from the Fermi level, as most spectra are, the line would lie higher by up to that top's real distance from the conduction band. The top is r²SCAN's, whose error differs between kinds of state, so a small shift between two crystals with unlike tops may be the functional's.", "The reference is counted from its valence band's top, so the shift is higher than it would be from its Fermi level, by up to its gap. The reference's hole is corrected for its periodic images, and that is subtracted with it.", "A positive shift is a higher binding energy than the reference's. The initial-state part is from the level's depth in the ground state, and the screening part is positive where the hole is screened less well than in the reference. Satellites, vibrations and surfaces are left out.", "The level's depth is from the crystal's own cell, and the screening part from two runs of the supercell with the same settings, with the hole and without. There the hole's atom is a species of its own, and the others may have softer PAW files.", "The reference was calculated at its measured structure.", "The remaining notes are on the crystal's structure and ground state.", "r²SCAN can choose the wrong magnetic order, or give one to a crystal that really has none."], "caution": "The crystal's structure or ground state is in some doubt; see the notes after the results.", "values": {"binding_energy_from_the_valence_band_top_eV": 30.39, "binding_energy_shift_eV": 1.03, "initial_state_part_eV": 1.05, "screening_part_eV": -0.02, "counted_from": "the valence band's top", "reference_counted_from": "the valence band's top"}, "structure": {"cell": {"a": 11.708, "b": 5.315, "c": 8.343, "beta": 98.55}, "sites": [["Cu", "4c", 0.1422, 0, 0.4335], ["Cu", "4c", 0.2118, 0.5029, 0.1429], ["Fe", "2a", 0, 0.0105, 0], ["Ge", "4c", 0.0754, 0.5195, 0.7167], ["S", "2b", 0, 0.2617, 0.5], ["S", "4c", 0.0705, 0.7556, 0.2168], ["S", "4c", 0.1445, 0.2593, 0.9229], ["S", "4c", 0.2171, 0.7508, 0.6444]], "relaxed_in": "r²SCAN", "starting_structure": "a calculated one from the Open Quantum Materials Database"}, "ground_state": {"method": "r²SCAN", "program": "our DFT code", "energy_above_hull_meV_per_atom": 0, "magnetic_order": "antiferromagnetic"}, "notes_on_the_results": {"notes": ["The spins were started in the crystal's antiferromagnetic order. The reference, germanium, is calculated with no moments allowed, so any shift includes what the moments themselves do.", "The remaining notes are on the crystal's structure and ground state.", "Without a U, the gap in r²SCAN of a compound with moments on an open d shell can be several times too narrow."]}, "run_times": {"this_property": ["Our DFT code, PBEsol+U DFPT permittivity and Born charges with their ground state (28 atoms, 72 k-points, 240-point k-mesh for the density and further k-points of its own for the field's response, spin-polarised): 10 min on 32 vCPUs (Intel Xeon).", "pydefect, image-charge correction, 2 runs: 2 to 3 s each on 4 vCPUs.", "Our DFT code, r²SCAN DFPT permittivity and Born charges with their ground state (2 atoms, 9×9×9 k-mesh, further k-points of its own for the field's response): 6 s on 4 vCPUs (AMD EPYC).", "Its runs, timed or not, include those on its reference."]}}